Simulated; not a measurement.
{"material": "anatase TiO₂ with 1 Be for Ti and 1 O vacancy in 8 formula units, in the lowest arrangement found, stress-free", "wanted": "its permittivity, soft modes and gap, as a capacitor's dielectric", "series": ["anatase TiO₂ with 1 M for Ti and 1 O vacancy in 8 formula units, in the lowest arrangement found, stress-free: M changes", "anatase TiO₂ with n times 1 Be for Ti and 1 O vacancy, in the lowest arrangement found, stress-free: the share changes", "anatase TiO₂ with 1 Be for Ti in 8 formula units, made neutral, in the lowest arrangement found, stress-free: what makes it neutral changes"], "method": "Plane-wave PAW DFT in VASP 6.6.1 (a patched build, r10 and r13), at 0 K and without spin, in a neutral periodic cell, Ti₇BeO₁₅. It has a cutoff of 600 eV, mostly the GW potentials, a correction for Pulay stress, and 8 k-points, moved a quarter of a step off Γ. The learned potential PET-MAD relaxed all 5 distinct arrangements of the added and missing atoms. It then searched for distortions from 184 shaken starts, and PBEsol relaxed its lowest 4 minima and went on from the lowest. The arrangements had two searches, of which the second and longer favoured symmetric ones, and replaced the first only if PBEsol put it 3 meV per formula unit lower. Each functional relaxed the atoms and the lattice itself, and went on downhill wherever a vibration at Γ was unstable, alone or with a strain, whose stiffness was taken from the learned potential. So only distortions with this cell's period were tried. PBEsol had put 2 other forms of the anatase cell, with up to 9.3% less volume, within 26 meV per formula unit of its own, so r²SCAN+rVV10 and the LDA then relaxed them too. Since the functionals then had different forms of the anatase cell, PBEsol relaxed another functional's form too. Each functional's values are for the lowest minimum of this phase that it reached, to within 0.5 meV per formula unit, and any force constants that it takes from PBEsol are for PBEsol's own relaxation of that form or of its start. Force constants are by central differences: along all 66 directions in PBEsol, and along the soft and polar ones (38 in r²SCAN+rVV10 and 46 in the LDA) in the others, with PBEsol's between the rest. Optical permittivities and Born charges are by perturbation theory, which VASP doesn't have for meta-GGAs. So each permittivity that is labelled r²SCAN+rVV10 has that functional's structure and forces, but PBEsol's optical part and Born charges on that structure. For fields of 1 MV/cm, the atoms are relaxed at fixed strain under the field's forces on their zero-field Born charges, with the symmetry that the field leaves. Gaps are on a finer mesh through Γ. A hybrid's is for the r²SCAN+rVV10 structure, as PBEsol's gap there plus the hybrid's change from it on a coarse mesh. The dielectric-dependent hybrid is PBE0 with its share of exact exchange set to 1 over PBEsol's mean optical permittivity there.", "definitions": "Permittivities are relative and at fixed strain, for one domain with classical ions at 0 K, and have no part from moving walls, hopping defects or carriers. a, b and c are the conventional axes of the ideal anatase structure, as this cell deforms them. Where it shears them, values along a, b and c are along the three perpendicular directions that lie nearest to them. A mean is a third of the trace. A numerical range is for every force constant being 0.1 eV/Å² stiffer or softer, and a permittivity is given as over a value where a direction that carries a dipole is too flat to resolve. The permittivity between two fields is the change in electric displacement over the change in field, each applied to the relaxed cell. An axis's soft mode is the lowest transverse vibration that gives at least a tenth of the ions' permittivity along it, or else the one that gives most. Where several give about a tenth, a slight change in the forces can change which that is. A negative frequency is an imaginary one. A polar distortion is one that allows a polarisation which the ions on their ideal sites wouldn't, and may be only a dopant's off-centring. Shifts are from the nearest ideal sites, less the anions' mean shift. Their polarisation has no part from the electrons, and includes that of the atoms that move around a dopant or vacancy, which isn't ferroelectricity. Space groups hold within 0.012 Å, and coordinations are Hoppe's effective ones. A cell's framework is the bonds of the cations on Ti's sites, up to 1.3 times each one's mean length. The cell counts as its phase while it keeps most of the ideal framework's bonds, gains few others, and keeps roughly its shape, so it may be tilted, distorted, or rebuilt around a dopant.", "known_errors": ["Against measurements, where the first method is judged by marks that were set beforehand. In these checks alone, a cell with any polar distortion counts as having a 1/ε of 0, since none of the measured crystals is ferroelectric.", "1/ε of rutile, anatase, SnO₂ and GeO₂ at room temperature, in r²SCAN+rVV10, PBEsol and the LDA: 7 values are off by a mean 27%, 31% and 21%, or with signs −23%, −31% and −19% (mark 20%). That misses.", "1/ε of rutile, titanates and BaZrO₃ under 50 K, in r²SCAN+rVV10, PBEsol and the LDA: 6 values are off by a mean 32%, 49% and 31%, or with signs −27%, −49% and −2.7% (mark 20%). That misses.", "1/ε between undoped oxides or their axes, in r²SCAN+rVV10, PBEsol and the LDA: 20 changes are off by 23%, 24% and 26% of their mean size (mark 50%); the sign is right in 20, 20 and 20 of 20 (mark 80%). That passes. Scored again afterwards, with each polar cell's own permittivity: 20 changes are off by 24%, 26% and 26% of their mean size; the sign is right in 20, 19 and 20 of 20.", "1/ε with doping or alloying, in rutile, perovskites and MgO, where Al in rutile has only a sign, in r²SCAN+rVV10, PBEsol and the LDA: 7 changes are off by 132%, 122% and 136% of their mean size (mark 50%); the sign is right in 8, 5 and 7 of 10 (mark 80%). That misses. Scored again afterwards, with each polar cell's own permittivity: 7 changes are off by 62%, 72% and 63% of their mean size; the sign is right in 8, 6 and 7 of 10.", "SrTiO₃'s permittivity between ±1 MV/cm at room temperature, from a fit that is probably extrapolated, and which of two directions in rutile a field lowers more, in r²SCAN+rVV10, PBEsol and the LDA: 1 value is off by 39%, 54% and 17%, or with signs 39%, 54% and 17% (mark 30%); the sign is right in 1, 1 and 1 of 1 (mark 100%). That misses.", "Undoped oxides' soft modes at room temperature, in r²SCAN+rVV10, PBEsol and the LDA: 11 values are off by a mean 17%, 27% and 15%, or with signs −14%, −27% and −9% (mark 15%). That misses.", "Undoped oxides' lattice constants at room temperature, in r²SCAN+rVV10, PBEsol and the LDA: 12 values are off by a mean 0.2%, 0.3% and 1.2%, or with signs −0.2%, −0.3% and −1.2% (mark 0.5%). That passes.", "Undoped oxides' optical permittivity, which for the first method is PBEsol's on its structure, in r²SCAN+rVV10, PBEsol and the LDA: 7 values are off by a mean 15%, 16% and 15%, or with signs 15%, 16% and 15% (mark 10%). That misses.", "Undoped oxides' gaps, mostly optical ones, in HSE06, the dielectric-dependent hybrid, r²SCAN+rVV10, PBEsol and the LDA: 18 values are off by a mean 8%, 6%, 29%, 42% and 40%, or with signs −2.6%, 3.0%, −29%, −42% and −40% (mark 10%); 11 changes are off by 38%, 20%, 38%, 48% and 43% of their mean size (mark 50%); the sign is right in 10, 11, 10, 9 and 10 of 11 (mark 80%). That passes.", "A ferroelectric cell's permittivity is that of one frozen domain. So a dopant or strain that makes it more polar can lower it here, and yet raise it at room temperature, by bringing the Curie point nearer. No such permittivity has a check against measurements.", "A finer k-mesh moved a soft mode's force constant by up to 0.1 eV/Å² in rutile, anatase and SrTiO₃, which is about 3% of a permittivity of 100, and 30% of one of 1,000. Equivalent axes can differ by as much. Four cases were repeated whole on finer meshes, which moved their gaps by under 1%.", "In the first 63 repeats in Quantum ESPRESSO, with other potentials, PBEsol's 1/ε differed by a median 3%. Soft crystals differed more: KTaO₃'s permittivity was about 330 here and 2,500 there, and BaO's 109 and 75.", "A doped cell is one arrangement, and not an average over them. So the arrangement, and the cell's shape, can decide the sign of a change, and of a trend with the share.", "The learned potential slightly favours polar forms. Of the first 135 cells that were searched again from another seed, two ended lower, by 1 and 4 meV per formula unit. "], "doubts": ["Some of these results are doubtful; see the notes after them."], "static_permittivity_along_a_b_c": {"r²SCAN+rVV10": [25.5, 32.2, 27.8], "PBEsol": [25.4, 32.3, 28.9], "LDA": [30.2, 25.7, 27.5]}, "mean_static_permittivity": {"r²SCAN+rVV10": 28.5, "PBEsol": 28.9, "LDA": 27.8}, "principal_static_permittivities": {"r²SCAN+rVV10": [24.5, 25.5, 35.5], "PBEsol": [24.6, 26.2, 35.8], "LDA": [23.9, 26.9, 32.7]}, "optical_permittivity_along_a_b_c": {"PBEsol on the r²SCAN+rVV10 structure": [6.51, 6.47, 6.5], "PBEsol": [6.45, 6.42, 6.49], "LDA": [6.53, 6.61, 6.64]}, "along each form's most polarisable axis (b in r²SCAN+rVV10 and PBEsol, by PBEsol's values; a in the LDA)": {"static_permittivity's_numerical_range": {"r²SCAN+rVV10": [31.7, 32.7], "PBEsol": [31.8, 32.8], "LDA": [29.8, 30.7]}, "permittivity_between_fields_of_±1_MV_per_cm": {"r²SCAN+rVV10": 32.0, "PBEsol": 32.2, "LDA": 30.2}, "energy_stored_in_each_field_J_per_cm3": {"r²SCAN+rVV10": [1.38, 1.36], "PBEsol": [1.38, 1.37], "LDA": [1.3, 1.29]}}, "soft_mode_along_a_b_c_per_cm": {"r²SCAN+rVV10": [538, 170, 290], "PBEsol": [527, 164, 287], "LDA": [299, 243, 445]}, "its_share_of_the_ions'_permittivity": {"r²SCAN+rVV10": [0.08, 0.11, 0.17], "PBEsol": [0.09, 0.12, 0.09], "LDA": [0.12, 0.1, 0.08]}, "the_cell's_lowest_and_highest_optical_vibration_per_cm": {"PBEsol": [75, 906]}, "gap_eV": {"r²SCAN+rVV10": 2.97, "PBEsol": 2.61, "LDA": 2.53, "HSE06": 4.18, "dielectric-dependent hybrid": 4.03}, "dielectric-dependent_hybrid's_share_of_exact_exchange": 0.154, "space_group": {"r²SCAN+rVV10": "P1, with a polar distortion", "PBEsol": "P1, with a polar distortion", "LDA": "P1, with a polar distortion"}, "a_b_c_A": {"r²SCAN+rVV10": [3.315, 3.575, 10.485], "PBEsol": [3.322, 3.58, 10.459], "LDA": [3.55, 3.275, 10.347]}, "angles_deg": {"r²SCAN+rVV10": [106.5, 95.5, 89.6], "PBEsol": [106.5, 95.3, 89.6], "LDA": [84.3, 73.3, 89.5]}, "volume_per_formula_unit_A3": {"r²SCAN+rVV10": 29.64, "PBEsol": 29.67, "LDA": 28.66}, "what_explains_them_in_r²SCAN+rVV10": {"by_element": {"Ti": {"mean_bond_A": 1.93, "shortest_bond_A": 1.758, "coordination": 5.3, "largest_shift_A": 0.91, "mean_PBEsol_born_charge_along_a_b_c_e": [5.5, 5.49, 5.37]}, "Be": {"mean_bond_A": 1.664, "shortest_bond_A": 1.647, "coordination": 4.0, "largest_shift_A": 0.15, "mean_PBEsol_born_charge_along_a_b_c_e": [2.63, 1.75, 2.63]}, "O": {"largest_shift_A": 1.23, "mean_PBEsol_born_charge_along_a_b_c_e": [-2.74, -2.68, -2.68]}}, "framework's_bonds": {"ideal": 45, "lost": 3, "new": 4}, "cations_on_the_sites_beside_each_anion_vacancy": ["Be Ti Ti"], "valence_edge": {"over_the_mean_potential_at_the_oxygen_cores_eV": 122.43, "elements'_shares": {"O": 0.95, "Ti": 0.05}}, "conduction_edge": {"over_the_mean_potential_at_the_oxygen_cores_eV": 125.41, "elements'_shares": {"Ti": 0.95, "O": 0.05}}}, "changes": {"from": "anatase TiO₂, stress-free", "1000 over the mean static permittivity": {"r²SCAN+rVV10": 14.1, "PBEsol": 15.3, "LDA": 13.5, "methods_agree_on_the_sign": "yes"}, "the permittivity between fields of ±1 MV/cm along the most polarisable axis": {"r²SCAN+rVV10": -25.3, "PBEsol": -30.4, "LDA": -22.9, "methods_agree_on_the_sign": "yes"}, "the gap, in eV": {"r²SCAN+rVV10": 0.42, "PBEsol": 0.47, "LDA": 0.42, "HSE06": 0.49, "dielectric-dependent hybrid": 0.53, "methods_agree_on_the_sign": "yes"}}, "r²SCAN+rVV10_structure": {"cell_A": [[3.31, 3.528, -0.729], [3.311, -3.536, 0.376], [0.459, 1.396, -10.382]], "fractional_positions": {"Ti": "0.9647 0.4460 0.5027; 0.4080 0.0437 0.5214; 0.0621 0.0816 0.0044; 0.2979 0.6244 0.7411; 0.7455 0.1068 0.7875; 0.8452 0.7046 0.2251; 0.5085 0.5863 0.0147", "Be": "0.2560 0.2709 0.2580", "O": "0.9927 0.4934 0.3285; 0.0436 0.2914 0.6722; 0.9749 0.8467 0.8293; 0.6898 0.9215 0.3855; 0.1359 0.4603 0.0780; 0.2332 0.1817 0.4087; 0.5582 0.9010 0.6654; 0.1527 0.0009 0.1658; 0.1520 0.7400 0.5692; 0.4012 0.8716 0.9126; 0.4283 0.3759 0.8363; 0.5796 0.3912 0.5783; 0.7388 0.8742 0.0824; 0.7943 0.3159 0.9460; 0.5369 0.4702 0.1948"}}, "notes_on_the_results": {"doubts": ["The anatase cell may be better seen as another phase, since in r²SCAN+rVV10 2 of its Ti's octahedra have twisted into trigonal prisms.", "The anatase cell is partly rebuilt, since its framework has 4 bonds that the ideal phase lacks.", "The anatase cell is at the edge of what counts as that phase, since in r²SCAN+rVV10, PBEsol and the LDA its bonds or its shape have changed by more than the search itself allowed."]}, "run_times": ["a search with the learned potential PET-MAD (23 atoms): 129 s on 16 vCPUs (AMD EPYC).", "a search with the learned potential PET-MAD (23 atoms): 282 s on 32 vCPUs (AMD EPYC).", "PBEsol relaxation in VASP, 11 runs (23 atoms): 83 to 324 s each on 16 vCPUs (AMD EPYC, Intel Xeon).", "PBEsol forces on displaced atoms in VASP, 25 runs (23 atoms): 615 to 1,447 s each on 16 vCPUs (AMD EPYC, Intel Xeon).", "r²SCAN+rVV10 relaxation in VASP, 5 runs (23 atoms): 625 to 1,269 s each on 16 vCPUs (AMD EPYC, Intel Xeon).", "PBEsol permittivity and Born charges by perturbation theory in VASP, 6 runs (23 atoms): 354 to 697 s each on 16 vCPUs (AMD EPYC, Intel Xeon).", "r²SCAN+rVV10 forces on displaced atoms in VASP, 15 runs (23 atoms): 495 to 1,649 s each on 16 vCPUs (AMD EPYC, Intel Xeon).", "LDA relaxation in VASP, 4 runs (23 atoms): 215 to 986 s each on 16 vCPUs (AMD EPYC, Intel Xeon).", "LDA forces on displaced atoms in VASP, 13 runs (23 atoms): 72 to 1,388 s each on 16 vCPUs (AMD EPYC, Intel Xeon).", "r²SCAN+rVV10 relaxation under constant forces in VASP, 2 runs (23 atoms): 497 to 826 s each on 16 vCPUs (AMD EPYC, Intel Xeon).", "r²SCAN+rVV10 levels on a fine mesh in VASP (23 atoms): 410 s on 16 vCPUs (AMD EPYC).", "PBEsol relaxation under constant forces in VASP, 2 runs (23 atoms): 96 to 132 s each on 16 vCPUs (AMD EPYC).", "PBEsol levels on a fine mesh in VASP, 3 runs (23 atoms): 236 to 254 s each on 16 vCPUs (AMD EPYC).", "LDA permittivity and Born charges by perturbation theory in VASP (23 atoms): 308 s on 16 vCPUs (AMD EPYC).", "LDA relaxation under constant forces in VASP, 2 runs (23 atoms): 137 to 144 s each on 16 vCPUs (AMD EPYC).", "LDA levels on a fine mesh in VASP (23 atoms): 138 s on 16 vCPUs (Intel Xeon).", "HSE06 single point in VASP, 2 runs (23 atoms): 456 to 579 s each on 32 vCPUs (Intel Xeon).", "dielectric-dependent hybrid single point in VASP (23 atoms): 371 s on 32 vCPUs (Intel Xeon)."]}